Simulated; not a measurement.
{"material": "Fe(110) on Sr-ended SrVO₃(001) (cubic perovskite structure)", "family": "metal films on metallic oxides", "design": {"metal": "Fe(110)", "substrate": "SrVO3(001):Sr"}, "interface": "Fe(110) on Sr-ended SrVO₃(001) (cubic perovskite structure)", "metal_structure": "bcc", "model": "A clean film on a clean face, at 0 K. It is strained to a common cell with at least six of its atoms to a layer, and never to a smaller one or a multiple of that, even where the two lattices match, so it usually meets the face at many different sites. The work of adhesion is the work to part them, or twice the metal's surface energy if that is less. The contact angle follows from it by the Young–Dupré equation.", "method": "r²SCAN+rVV10 with PAW at 450 eV, in the DFT code. The learned potential PET-MAD searched for the face's reconstruction and the film's placing, and DFT relaxed the lowest that it found, with the ceramic's lower half held and the film's outer layers rigid. There is no dipole correction. Each material's crystal and surface energy, and an insulator's band edges, were calculated once beforehand, and aren't among this design's timed runs.", "check_against_measurements": {"summary": "No measurement of wetting was found for these crystals, so the values are unchecked. On insulating oxides and halides, the same method's changes were 0.73 J/m² off, against 0.84 for predicting none.", "properties": {}}, "known_limit": "The work to part is the strained film's, while the metal's surface energy is the unstrained one. The contact angle, the cap on the work of adhesion and any interface energy therefore mix the two, and may be biased where the strain changes the film's area by over 5%, as it does in this cell. The size of that bias wasn't calculated. There is no Hubbard U, and no spin unless the metal is a magnet, so the oxide's metal ions at the cut face may be poorly described.", "warnings": ["This face's ending names its highest atoms, or an ionic crystal's highest cation, which needn't make up its whole outer plane.", "PET-MAD has no spin and distorts iron films, so this placing is little better than random. A defect left in the film can lower the work by about 0.25 J/m².", "The pair was screened for reactions by a potential with no spin, which can miss this metal's."], "caution": "Some of these results are doubtful; see the notes after them.", "work_of_adhesion_J_per_m2": 1.26, "work_to_part_J_per_m2": 1.26, "work_to_part_before_sides_relax_J_per_m2": 1.64, "work_to_part_by_PET_MAD_J_per_m2": 0.81, "given_back_as_sides_relax_J_per_m2": {"film": 0.23, "ceramic": 0.16}, "contact_angle_degrees": 124, "metal_surface_energy_J_per_m2": 2.84, "ceramic_surface_energy_mean_of_both_faces_J_per_m2": 1.51, "first_layer_above_highest_ceramic_atom_angstrom": 2.74, "first_layer_to_nearest_ceramic_atom": {"Fe–Sr": {"least_angstrom": 3.15, "mean_angstrom": 3.42, "film_atoms": 8, "film_atoms_near_the_least": 6, "near_means_within_angstrom": 0.35}, "Fe–O": {"least_angstrom": 1.88, "mean_angstrom": 3.35, "film_atoms": 8, "film_atoms_near_the_least": 1, "near_means_within_angstrom": 0.35}, "Fe–V": {"least_angstrom": 4.03, "mean_angstrom": 5.09, "film_atoms": 8, "film_atoms_near_the_least": 1, "near_means_within_angstrom": 0.35}}, "in_the_top_angstrom_of_a_cell_of_the_bare_face": "1 O and 1 Sr", "area_angstrom2": 43.7, "film_principal_strains": [0.003, -0.0543], "angle_as_laid_between_film_shortest_in_plane_bond_and_face_shortest_repeat_degrees": 11.3, "k_mesh": [5, 3, 1], "crystals": ["SrVO₃ is indexed in Pm-3m, with a = 3.818 Å, as DFT relaxed it. It started from the Crystallography Open Database's entry 1512117, which PET-MAD relaxed first."], "structure_relaxed_by_PET_MAD": {"cell_angstrom": [[3.818, 3.818, 0.0], [-7.636, 3.818, 0.0], [0.0, 0.0, 29.173]], "elements": ["Sr", "Sr", "Sr", "O", "O", "O", "V", "V", "V", "O", "O", "O", "O", "O", "O", "Sr", "Sr", "Sr", "O", "O", "O", "V", "V", "V", "O", "O", "O", "O", "O", "O", "Sr", "Sr", "Sr", "O", "O", "O", "V", "V", "V", "O", "O", "O", "O", "O", "O", "Fe", "Fe", "Fe", "Fe", "Fe", "Fe", "Fe", "Fe", "Fe", "Fe", "Fe", "Fe", "Fe", "Fe", "Fe", "Fe", "Fe", "Fe", "Fe", "Fe", "Fe", "Fe", "Fe", "Fe", "Fe", "Fe", "Fe", "Fe", "Fe", "Fe", "Fe", "Fe"], "positions_angstrom": [[-3.821, 3.838, 15.045], [-3.839, 7.634, 14.992], [0.01, 3.801, 15.009], [-1.86, 1.883, 14.979], [-1.909, 5.775, 15.321], [-5.766, 5.744, 14.973], [-1.918, 1.916, 13.195], [-1.908, 5.733, 13.113], [-5.732, 5.722, 13.188], [-0.015, 5.733, 13.194], [-3.802, 5.729, 13.182], [-0.0, 1.907, 13.088], [-1.91, 3.841, 13.192], [-5.724, 3.804, 13.171], [1.903, 3.818, 13.101], [-3.818, 3.82, 11.204], [-0.019, 0.015, 11.208], [0.013, 3.803, 11.207], [-1.933, 1.932, 11.227], [-1.906, 5.725, 11.268], [1.93, 1.892, 11.222], [-1.909, 1.909, 9.314], [-1.909, 5.727, 9.314], [1.909, 1.909, 9.314], [-3.818, 1.909, 9.314], [-3.818, 5.727, 9.314], [-0.0, 1.909, 9.314], [-1.909, 3.818, 9.314], [-5.727, 3.818, 9.314], [1.909, 3.818, 9.314], [-3.815, 3.817, 7.322], [-7.633, 3.817, 7.322], [0.003, 3.817, 7.322], [-1.907, 1.906, 7.396], [-1.907, 5.724, 7.396], [-5.725, 5.724, 7.396], [-1.907, 1.912, 5.61], [-1.907, 5.73, 5.61], [1.911, 1.912, 5.61], [-3.812, 1.912, 5.5], [-3.812, 5.73, 5.5], [0.006, 1.912, 5.5], [-1.897, 3.811, 5.5], [-5.715, 3.811, 5.5], [1.92, 3.811, 5.5], [-6.412, 7.004, 18.05], [-3.968, 6.551, 18.055], [-4.79, 8.902, 17.934], [-1.212, 3.766, 18.01], [-1.913, 5.792, 17.144], [-6.051, 4.546, 17.93], [0.482, 5.522, 17.913], [-3.676, 4.126, 18.073], [-7.214, 5.645, 19.758], [-4.807, 5.194, 19.806], [-5.116, 7.668, 19.81], [-1.946, 2.359, 19.758], [-2.299, 4.868, 19.758], [-2.69, 7.229, 19.815], [0.119, 4.287, 19.787], [-0.539, 6.54, 19.744], [-6.638, 7.136, 21.655], [-4.252, 6.659, 21.655], [-4.729, 9.045, 21.655], [-1.389, 3.796, 21.655], [-1.866, 6.182, 21.655], [-6.161, 4.75, 21.655], [0.52, 5.705, 21.655], [-3.775, 4.273, 21.655], [-7.593, 6.182, 23.673], [-5.206, 5.705, 23.673], [-5.684, 8.091, 23.673], [-2.343, 2.841, 23.673], [-2.82, 5.227, 23.673], [-3.298, 7.614, 23.673], [-0.434, 4.75, 23.673], [-0.912, 7.136, 23.673]]}, "structure_relaxed_by_DFT": {"cell_angstrom": [[3.818, 3.818, 0.0], [-7.636, 3.818, 0.0], [0.0, 0.0, 29.173]], "elements": ["Sr", "Sr", "Sr", "O", "O", "O", "V", "V", "V", "O", "O", "O", "O", "O", "O", "Sr", "Sr", "Sr", "O", "O", "O", "V", "V", "V", "O", "O", "O", "O", "O", "O", "Sr", "Sr", "Sr", "O", "O", "O", "V", "V", "V", "O", "O", "O", "O", "O", "O", "Fe", "Fe", "Fe", "Fe", "Fe", "Fe", "Fe", "Fe", "Fe", "Fe", "Fe", "Fe", "Fe", "Fe", "Fe", "Fe", "Fe", "Fe", "Fe", "Fe", "Fe", "Fe", "Fe", "Fe", "Fe", "Fe", "Fe", "Fe", "Fe", "Fe", "Fe", "Fe"], "positions_angstrom": [[-3.802, 3.852, 15.001], [-3.827, 7.648, 14.994], [0.017, 3.809, 15.014], [-1.84, 1.895, 14.983], [-1.874, 5.769, 15.29], [-5.795, 5.74, 14.972], [-1.911, 1.904, 13.204], [-1.891, 5.74, 13.143], [-5.724, 5.743, 13.19], [0.031, 5.752, 13.185], [-3.821, 5.73, 13.192], [-0.009, 1.91, 13.093], [-1.886, 3.863, 13.215], [-5.723, 3.785, 13.19], [1.903, 3.834, 13.118], [-3.812, 3.824, 11.223], [-0.004, 0.006, 11.226], [0.006, 3.817, 11.222], [-1.918, 1.945, 11.243], [-1.904, 5.724, 11.257], [1.922, 1.89, 11.248], [-1.909, 1.909, 9.314], [-1.909, 5.727, 9.314], [1.909, 1.909, 9.314], [-3.818, 1.909, 9.314], [-3.818, 5.727, 9.314], [0.0, 1.909, 9.314], [-1.909, 3.818, 9.314], [-5.727, 3.818, 9.314], [1.909, 3.818, 9.314], [-3.815, 3.817, 7.322], [-7.633, 3.817, 7.322], [0.003, 3.817, 7.322], [-1.907, 1.906, 7.396], [-1.907, 5.724, 7.396], [-5.725, 5.724, 7.396], [-1.907, 1.912, 5.61], [-1.907, 5.73, 5.61], [1.911, 1.912, 5.61], [-3.812, 1.912, 5.5], [-3.812, 5.73, 5.5], [0.006, 1.912, 5.5], [-1.897, 3.811, 5.5], [-5.715, 3.811, 5.5], [1.92, 3.811, 5.5], [-6.532, 6.852, 18.142], [-4.081, 6.393, 18.187], [-4.674, 8.801, 18.121], [-1.304, 3.612, 18.196], [-1.837, 5.846, 17.171], [-6.072, 4.395, 18.135], [0.508, 5.442, 18.149], [-3.685, 4.012, 18.147], [-7.511, 5.918, 20.182], [-5.114, 5.426, 20.189], [-5.59, 7.829, 20.182], [-2.276, 2.588, 20.193], [-2.702, 4.998, 20.105], [-3.224, 7.376, 20.215], [-0.32, 4.468, 20.22], [-0.859, 6.842, 20.099], [-6.541, 6.87, 22.253], [-4.155, 6.392, 22.253], [-4.632, 8.779, 22.253], [-1.292, 3.529, 22.253], [-1.769, 5.915, 22.253], [-6.064, 4.484, 22.253], [0.617, 5.438, 22.253], [-3.678, 4.006, 22.253], [-7.496, 5.915, 24.272], [-5.11, 5.438, 24.272], [-5.587, 7.824, 24.272], [-2.246, 2.575, 24.272], [-2.724, 4.961, 24.272], [-3.201, 7.347, 24.272], [-0.337, 4.484, 24.272], [-0.815, 6.87, 24.272]]}, "notes_on_the_results": {"warnings": ["The first layer has been pulled out of shape. For 1 of its 8 Fe, the nearest atom of the film's other layers is 3.17 Å away, against 2.43 Å as it was laid. Parting the film just behind that layer wasn't calculated.", "Some of the ceramic's atoms have moments in the joined cell, so its bare slab was relaxed with spin too, from those moments. That lowered it by 0.24 J/m², with moments that ended at up to 0.77 μB. The work to part allows for this, though only roughly, since the two cells' moments needn't be arranged alike. The ceramic's surface energy doesn't."]}, "run_times": ["search of a film's placings with PET-MAD (77 atoms): 59 s on 16 vCPUs (Intel Xeon).", "r²SCAN+rVV10 relaxation of a slab, 6 runs (32 to 77 atoms): 50 to 2,037 s each on 16 vCPUs (AMD EPYC, Intel Xeon)."]}